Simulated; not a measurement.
{"formula": "Mg3Si2O5(OH)4", "space_group": "P31m", "property": "Bader charges", "method": {"name": "r²SCAN+rVV10, with Bader's analysis of the density", "program": "our DFT code", "known_error": "In our tests on over 100 crystals, our DFT code's and VASP's mean charges of an element differed by 0.01 e in the median, and by about 0.3 e at most, in perchlorates, where our DFT code's match a calculation with all the electrons."}, "notes": ["Sites are numbered by element in the order of the structure's list, and are given only where an element's atoms differ by 0.05 e or more.", "A Bader charge is not an oxidation state: in a salt it's usually smaller, and in an alloy it also counts how the atoms share the space.", "Our own script averages the atoms' charges, and gives any maximum of the density on a bond between two like atoms of a non-metal or metalloid to those atoms.", "The remaining notes are on the crystal's structure and ground state.", "The gap in r²SCAN+rVV10 is typically 20 to 30% too narrow, by our tests."], "structure": {"cell": {"a": 5.302, "c": 7.216}, "sites": [["Mg", "3c", 0.3316, 0, 0], ["H", "1a", 0, 0, 0.2891], ["H", "3c", 0.6527, 0, 0.7329], ["Si", "2b", "1/3", "2/3", 0.3837], ["O", "1a", 0, 0, 0.1562], ["O", "2b", "1/3", "2/3", 0.1629], ["O", "3c", 0.5076, 0, 0.4675], ["O", "3c", 0.6656, 0, 0.8657]], "relaxed_in": "r²SCAN+rVV10", "starting_structure": "a measured one from the Crystallography Open Database"}, "values": {"mean_charges_e": {"Mg": 1.76, "H": 0.58, "Si": 3.33, "O": -1.59}, "charges_of_unlike_sites_e": {"O1": -1.43, "O2": -1.7, "O3": -1.68, "O4": -1.47}, "mean_basin_volumes_Å3": {"Mg": 4.5, "H": 2.7, "Si": 2.8, "O": 16.0}}, "ground_state": {"method": "r²SCAN+rVV10", "program": "our DFT code", "energy_above_hull_meV_per_atom": 0, "magnetic_order": "none"}, "run_times": {"this_property": ["Our DFT code, r²SCAN+rVV10 single point with Bader charges (18 atoms, 245 k-points): 23 s on 4 vCPUs (AMD EPYC)."]}}